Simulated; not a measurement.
{"formula": "CoSiF6", "space_group": "R-3", "property": "phonon spectrum", "method": {"name": "harmonic phonons by finite displacements in r²SCAN+U", "program": "The DFT code for the forces and phonopy 4.13 for the interpolation, with our own scripts for the force constants and sums", "known_error": "In our tests of r²SCAN on magnetic insulators, mostly with a U, the highest optical frequency at Γ, without any longitudinal shift, was typically 1% from the measured one and at worst 35% (17 crystals), and the entropy, which lacks the spins' part, up to 22% too low (4)."}, "notes": ["The force constants are from frozen waves at 4 distinct wavevectors, on a superlattice that is at least 9 Å across.", "The LO–TO splitting is from Born charges and ε∞ found by perturbation theory with PBEsol+U, on the crystal as relaxed in PBEsol+U, with a U of 3.32 eV on Co, so the longitudinal modes and the highest frequency are less sure than the rest.", "The optical frequencies at Γ are without the shift of the longitudinal modes.", "On a superlattice under 10 Å across the displacements may be off by 5% or more, since it has few of the long waves on which they rest.", "The sums over the modes are given whether or not the crystal survives to each temperature, and leave out anharmonicity, thermal expansion and the spins' part.", "An instability between the calculated wavevectors could be missed, as could a weak one to a uniform strain.", "The Debye temperature is that of a Debye spectrum with the same mean frequency, and can lie far from the usual one, which rests on the sound waves.", "The dispersion's lines are in the reciprocal axes of the conventional cell, and run from Γ up to the wave that doubles the primitive cell. A point with * is interpolated, which is least sure for the lowest branches, and can make a real mode imaginary. At ζ = 0 the longitudinal modes have their shift for that direction. On a superlattice under 10 Å across, a low mode with * can be off by half or more, as one was in our test of HfVGe.", "Wavevectors q are in the reciprocal axes of the conventional cell.", "The remaining notes are on the crystal's structure and ground state.", "In our tests on five chlorides and bromides, the gap in r²SCAN with a U was up to 1.5 eV too narrow. We have tested no fluoride, whose gap may be several eV too narrow.", "r²SCAN+U can choose the wrong magnetic order, or give one to a crystal that really has none."], "caution": "The crystal's structure or ground state is in some doubt; see the notes after the results.", "structure": {"cell": {"a": 4.904, "c": 12.834}, "sites": [["Co", "3a", 0, 0, 0], ["Si", "3b", 0, 0, 0.5], ["F", "18f", 0.0376, 0.4009, 0.2427]], "relaxed_in": "r²SCAN+U (U = 2.3 eV on Co)", "starting_structure": "a calculated one from the Alexandria database"}, "values": {"has_imaginary_modes": false, "highest_frequency_cm-1": 848, "optical_frequencies_at_gamma_cm-1": [136, 136, 195, 206, 224, 224, 279, 279, 325, 394, 409, 409, 478, 478, 481, 502, 502, 701, 701, 704, 705], "highest_longitudinal_frequency_at_gamma_cm-1": 846, "frequencies_at_zone_boundary_cm-1": {"q = (0, 1/2, 1)": [83, 94, 127, 132, 141, 176, 204, 215, 224, 282, 294, 331, 370, 388, 411, 478, 489, 510, 525, 588, 689, 712, 716, 745], "q = (1/2, 0, 1/2)": [102, 117, 120, 128, 141, 183, 211, 227, 263, 280, 289, 304, 380, 409, 422, 467, 492, 504, 509, 512, 688, 694, 701, 828], "q = (0, 0, 3/2)": [111, 111, 132, 132, 137, 186, 227, 227, 275, 275, 275, 319, 395, 406, 406, 486, 487, 487, 510, 510, 688, 688, 700, 848]}, "dispersion_cm-1": {"(ζ, 0, 0)": {"ζ = 0": [0, 0, 0, 136, 136, 195, 206, 224, 243, 279, 307, 325, 394, 409, 409, 478, 478, 481, 502, 516, 701, 704, 705, 835], "ζ = 3/8*": [79, 103, 118, 126, 134, 186, 207, 228, 263, 269, 284, 319, 383, 405, 416, 469, 493, 497, 515, 517, 695, 697, 706, 817], "ζ = 3/4*": [77, 109, 124, 139, 148, 172, 214, 229, 264, 274, 281, 320, 383, 403, 411, 482, 491, 507, 512, 514, 689, 697, 719, 809], "ζ = 9/8*": [82, 100, 124, 135, 140, 180, 222, 225, 261, 275, 282, 327, 388, 406, 407, 484, 490, 490, 505, 518, 693, 699, 701, 832], "ζ = 3/2": [83, 94, 127, 132, 141, 176, 204, 215, 224, 282, 294, 331, 370, 388, 411, 478, 489, 510, 525, 588, 689, 712, 716, 745]}, "(ζ, ζ, 0)": {"ζ = 0": [0, 0, 0, 136, 136, 195, 206, 224, 243, 279, 307, 325, 394, 409, 409, 478, 478, 481, 502, 516, 701, 704, 705, 835], "ζ = 1/6*": [57, 91, 104, 123, 134, 193, 201, 230, 258, 274, 293, 315, 386, 409, 412, 471, 481, 501, 508, 517, 691, 701, 712, 822], "ζ = 1/4*": [83, 110, 118, 136, 139, 183, 202, 222, 268, 272, 282, 315, 380, 405, 412, 470, 490, 506, 513, 525, 689, 697, 720, 802], "ζ = 1/3*": [96, 107, 120, 146, 147, 170, 205, 211, 257, 281, 283, 319, 376, 398, 410, 476, 496, 506, 515, 547, 693, 696, 729, 772], "ζ = 1/2": [83, 94, 127, 132, 141, 176, 204, 215, 224, 282, 294, 331, 370, 388, 411, 478, 489, 510, 525, 588, 689, 712, 716, 745]}, "(0, 0, ζ)": {"ζ = 0": [0, 0, 0, 136, 136, 206, 224, 224, 239, 279, 279, 352, 394, 409, 409, 478, 478, 484, 502, 502, 701, 701, 705, 846], "ζ = 3/8*": [40, 40, 55, 135, 135, 198, 224, 224, 247, 279, 279, 348, 394, 408, 408, 479, 479, 484, 503, 503, 699, 699, 704, 847], "ζ = 3/4*": [75, 75, 101, 134, 134, 187, 225, 225, 259, 278, 278, 338, 395, 408, 408, 483, 483, 485, 505, 505, 695, 695, 702, 847], "ζ = 9/8*": [101, 101, 129, 133, 133, 183, 226, 226, 270, 276, 276, 326, 395, 407, 407, 486, 486, 486, 508, 508, 690, 690, 700, 848], "ζ = 3/2": [111, 111, 132, 132, 137, 186, 227, 227, 275, 275, 275, 319, 395, 406, 406, 486, 487, 487, 510, 510, 688, 688, 700, 848]}}, "density_of_states": {"bin_width_cm-1": 50, "percent_of_modes": [0, 5, 13, 6, 10, 11, 4, 6, 7, 9, 10, 1, 0, 6, 7, 2, 2]}, "mean_frequency_cm-1": 372, "mean_frequency_by_element_cm-1": {"Co": 215, "Si": 565, "F": 366}, "debye_temperature_of_the_mean_frequency_K": 714, "widest_gap_cm-1": 99, "branch_groups": [{"branches": 12, "range_cm-1": [0, 352], "kinetic_energy_percent": {"F": 72, "Co": 23}}, {"branches": 3, "range_cm-1": [370, 422], "kinetic_energy_percent": {"F": 98}}, {"branches": 5, "range_cm-1": [467, 588], "kinetic_energy_percent": {"F": 83, "Si": 14}}, {"branches": 4, "range_cm-1": [687, 848], "kinetic_energy_percent": {"F": 57, "Si": 42}}], "zero_point_energy_meV_per_atom": 69.3, "vibrational_free_energy_meV_per_atom": {"50 K": 69, "100 K": 68, "200 K": 59, "298 K": 43, "600 K": -41, "1000 K": -207}, "vibrational_entropy_J_per_K_mol_atoms": {"50 K": 1.1, "100 K": 4.5, "200 K": 12.1, "298 K": 18.8, "600 K": 33.6, "1000 K": 45.7}, "isochoric_heat_capacity_J_per_K_mol_atoms": {"50 K": 2.7, "100 K": 7.5, "200 K": 14.7, "298 K": 18.7, "600 K": 23.0, "1000 K": 24.2}, "isochoric_specific_heat_at_298_K_J_per_g_K": 0.744, "mean_on_site_force_constant_N_per_m": {"Co": 198, "Si": 616, "F": 192}, "rms_displacement_along_one_axis_at_298_K_Å": {"Co": 0.082, "Si": 0.075, "F": 0.103}, "rms_displacement_along_one_axis_at_0_K_Å": {"Co": 0.042, "Si": 0.042, "F": 0.06}, "rms_displacement_by_axis_at_298_K_Å": {"Co": {"c": 0.083, "perpendicular to c": 0.081}, "Si": {"c": 0.072, "perpendicular to c": 0.077}, "F": {"c": 0.104, "perpendicular to c": 0.103}}}, "ground_state": {"method": "r²SCAN+U", "program": "dft", "energy_above_hull_meV_per_atom": 0, "magnetic_order": "antiferromagnetic", "kind_of_order_is_decided_in_this_method": false}, "notes_on_the_results": {"notes": ["The zone's boundary is listed only where a wave doubles the cell. The softest mode there has 47% of its kinetic energy on F, 39% on Co and 15% on Si. Co moves furthest.", "The forces are those of its calculated antiferromagnetic order at 0 K.", "The remaining notes are on the crystal's structure and ground state.", "The magnetic order is undecided, since the lowest states are too close to rank with confidence."]}, "run_times": {"this_property": ["r²SCAN+U single point (16 atoms, 64 k-points, spin-polarised): 13 s on 4 vCPUs (AMD EPYC).", "r²SCAN+U single point, 42 runs (spin-polarised): from 6 s (16 atoms, 64 k-points) to 25 s (32 atoms, 32 k-points) on 16 vCPUs (AMD EPYC), summing to 12 min.", "PBEsol+U single point, 4 runs (16 atoms, spin-polarised): from 6 s to 8 s (both of those: 32 k-points, light settings) on 4 vCPUs (AMD EPYC), summing to 28 s.", "PBEsol+U single point (16 atoms, 256 k-points, spin-polarised): 7 s on 16 vCPUs (AMD EPYC).", "PBEsol+U search for the lowest filling of the orbitals, 2 runs (16 atoms, 16 k-points, spin-polarised, light settings): 4 to 12 s each on 4 vCPUs (AMD EPYC).", "PBEsol+U relaxation (16 atoms, 50 k-points, spin-polarised, 7 steps): 14 s on 4 vCPUs (AMD EPYC).", "PBEsol+U single point with band energies, 2 runs (16 atoms, 256 k-points, spin-polarised): 13 s (bands at 78 k-points) and 15 s (bands at 43 k-points) on 16 vCPUs (AMD EPYC).", "PBEsol+U DFPT permittivity and Born charges with their ground state (16 atoms, 50 k-points, further k-points of its own for the field's response, spin-polarised): 23 s on 16 vCPUs (AMD EPYC).", "phonopy, phonon spectrum and thermal properties from given force constants (8 atoms): 4 s on 4 vCPUs (Intel Xeon).", "phonopy, phonon density of states from given force constants (8 atoms): 2 s on 4 vCPUs (Intel Xeon).", "phonopy, phonon dispersion from given force constants (8 atoms): 1 s on 4 vCPUs (Intel Xeon).", "Together these used 3.6 vCPU-hours."]}}